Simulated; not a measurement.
{"formula": "YPdSn", "space_group": "P-62m", "property": "electric field gradients and quadrupole couplings", "method": {"name": "r²SCAN", "program": "our DFT code", "known_error": "In our tests on 74 crystals, 83 quadrupole couplings of various elements lay typically 10% from the measured ones, and within 25% four times in five, though small ones can be far off."}, "notes": ["The gradients are for atoms at rest. Vzz is the tensor's principal value of largest size. A coupling is the size of eQVzz/h, for the isotope's tabulated quadrupole moment Q (Stone, IAEA, INDC(NDS)-0833, 2021). A site's number counts its element's sites in the structure's order.", "Spin–orbit coupling is left out, which can move the gradients at and beside Sn. In our tests it moved some heavy elements' by next to nothing, and Bi's in Bi₂Se₃ by over half."], "caution": "Some of these results are doubtful; see the notes after them.", "values": {"sites": {"Y": {"Vzz_1e21_V_per_m2": -2.14, "asymmetry": 0.91}, "Pd1": {"Vzz_1e21_V_per_m2": 1.12, "asymmetry": 0.0, "Vzz_axis": "along c", "isotope": "105Pd", "quadrupole_coupling_size_MHz": 18.0, "highest_NQR_line_MHz": 5.39}, "Pd2": {"Vzz_1e21_V_per_m2": 11.1, "asymmetry": 0.0, "Vzz_axis": "along c", "isotope": "105Pd", "quadrupole_coupling_size_MHz": 177, "highest_NQR_line_MHz": 53.0}, "Sn": {"Vzz_1e21_V_per_m2": 9.48, "asymmetry": 0.51}}}, "structure": {"cell": {"a": 7.493, "c": 4.02}, "sites": [["Y", "3f", 0.4072, 0, 0], ["Pd", "1a", 0, 0, 0], ["Pd", "2d", "1/3", "2/3", 0.5], ["Sn", "3g", 0.7427, 0, 0.5]], "relaxed_in": "r²SCAN", "starting_structure": "a calculated one from the Materials Cloud three-dimensional crystals database, as copied in the data set Massive Atomic Diversity"}, "ground_state": {"method": "r²SCAN", "program": "our DFT code", "energy_above_hull_meV_per_atom": 5, "magnetic_order": "none"}, "notes_on_the_results": {"notes": ["By Löwdin's projections, Pd1's d orbitals hold 9.27 electrons, and dxy + dx²−y² − (dxz + dyz)/2 − dz² is +0.07, with z along the axis of Vzz; Pd2's d orbitals hold 9.33 electrons, and dxy + dx²−y² − (dxz + dyz)/2 − dz² is 0.00, with z along the axis of Vzz. These counts move charge from anions to cations, so they compare only between sites with like neighbours, and to about 0.03 electron. A positive imbalance makes Vzz more positive, but uneven p orbitals, which aren't counted, often outweigh it.", "The gradient at Pd1 and Pd2 is what is left of large parts that cancel. In our repeats of gradients over 0.3 × 10²¹ V/m² that passed our other checks, our DFT code's and VASP's sizes differed by over a quarter at 3 of 36 sites of Pd and 12 of 55 of Pt.", "At Y and Sn, a coarser mesh of k-points may change the gradient by up to a quarter, or by 0.04 × 10²¹ V/m² where it is small.", "Where the asymmetry is near 1, Vzz's sign and axis say little.", "The remaining notes are on the crystal's structure and ground state.", "The crystal lies 5 meV per atom above another structure of this formula, one from the Materials Project in space group Pnma."]}, "run_times": {"this_property": ["Our DFT code, r²SCAN single point with electric field gradients (9 atoms, 2,420 k-points): 16 s on 16 vCPUs (Intel Xeon).", "Our DFT code, r²SCAN single point with electric field gradients (9 atoms, 1,296 k-points): 42 s on 4 vCPUs (AMD EPYC).", "Our DFT code, r²SCAN single point (9 atoms, 588 k-points): 29 s on 4 vCPUs (AMD EPYC).", "Together these used 9.0 vCPU-minutes."]}}